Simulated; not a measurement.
{"formula": "CaVRu2", "space_group": "P4/mmm", "property": "relaxed structure and formation energy", "method": {"name": "r²SCAN", "program": "dft", "known_error": "On alloys and other crystals with few anions or none in our tests, it missed measured formation enthalpies by 0.05 eV per atom and volumes by 1.5% on average. Its competing phases and elements may have used any of our builds. Put on one zero, their energies agreed within 0.13 meV per atom in nine of ten, but about one magnetic run in fifty ended in another state."}, "notes": ["A learned potential took the relaxation's first steps, and DFT finished it. No distortion of lower symmetry was looked for, except any that an order of spins or orbitals brings, so the crystal may be unstable against one.", "The hull is built from a list of measured and predicted phases of these elements, in the same method. Most of those were relaxed by a learned potential and then loosely by DFT, which in a few left the potential's cell as it was.", "In our tests the cohesive energies of 22 transition metals missed by 0.4 eV per atom on average, and a compound carries its elements' errors in proportion.", "The states at the Fermi level are averaged over about 0.1 eV.", "Our list of phases has no other structure of this formula, so none was compared."], "values": {"formation_energy_eV_per_atom": -0.036, "energy_above_hull_meV_per_atom": 157, "cohesive_energy_eV_per_atom": 4.87, "band_gap_eV": 0.0, "states_at_fermi_level_per_eV_per_atom": 0.52, "unenhanced_sommerfeld_coefficient_mJ_per_K2_per_mol_of_atoms": 1.22, "density_g_per_cm3": 7.5, "volume_Å3_per_atom": 16.22, "magnetic_order": "none", "dimensions_of_bonding": 3, "is_polar": false, "nearest_neighbours_Å": {"V–Ru": 2.56, "Ca–Ru": 3.01}, "neighbours": {"Ca": "8 Ru at 3.01 Å and 4 Ca at 3.05 Å", "V": "8 Ru at 2.56 Å and 4 V at 3.05 Å", "Ru": "4 V at 2.56 Å, 5 Ru (1 at 2.76 and 4 at 3.05 Å) and 4 Ca at 3.01 Å"}, "shortest_distances_of_other_pairs_Å": {"Ca–V": 3.48}, "lowest_mixture_of_other_formulas": [{"formula": "V3Ru5", "space_group": "Pbam", "share_of_atoms": 0.667, "formation_energy_eV_per_atom": -0.29, "structure_is_by_analogy": true}, {"formula": "Ca", "share_of_atoms": 0.25}, {"formula": "Ru", "share_of_atoms": 0.083}], "energy_above_that_mixture_meV_per_atom": 157}, "structure": {"cell": {"a": 3.053, "c": 6.963}, "sites": [["Ca", "1a", 0, 0, 0], ["V", "1b", 0, 0, 0.5], ["Ru", "2h", 0.5, 0.5, 0.3018]], "relaxed_in": "r²SCAN", "before_relaxation": {"source": "a calculated one from the Alexandria database", "space_group": "P4/mmm", "cell": {"a": 3.079, "c": 6.999}, "sites": [["Ca", "1a", 0, 0, 0], ["V", "1b", 0, 0, 0.5], ["Ru", "2h", 0.5, 0.5, 0.3009]]}}, "notes_on_the_results": {"notes": ["The formation energy is relative to fcc Ca, bcc V and hcp Ru.", "No lower state came from starting with parallel spins."]}, "run_times": {"relaxation_and_ground_state": ["The learned potential PET-OMat, first guess at the structure, which DFT may not use (4 atoms): 12 s on 4 vCPUs (AMD EPYC).", "r²SCAN single point, 4 runs (4 atoms): from 4 s (128 k-points, spin-polarised) to 10 s (648 k-points, spin-polarised, light settings) on 4 vCPUs (Intel Xeon), summing to 28 s.", "r²SCAN relaxation (4 atoms, 576 k-points, 5 steps): 6 s on 4 vCPUs (Intel Xeon).", "r²SCAN relaxation (4 atoms, 3,240 k-points, 5 steps): 15 s on 16 vCPUs (Intel Xeon).", "r²SCAN single point with band energies (4 atoms, 648 k-points, bands at 288 k-points): 8 s on 4 vCPUs (Intel Xeon).", "Together these used 7.6 vCPU-minutes."]}}